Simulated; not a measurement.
{"formula": "Cr2SiO4", "space_group": "Fddd", "property": "Bader charges", "method": {"name": "r²SCAN+U (U = 1 eV on Cr), with Bader's analysis of the density", "program": "our DFT code", "known_error": "In our tests on over 100 crystals, our DFT code's and VASP's mean charges of an element differed by 0.01 e in the median, and by about 0.3 e at most, in perchlorates, where our DFT code's match a calculation with all the electrons."}, "notes": ["A Bader charge is not an oxidation state: in a salt it's usually smaller, and in an alloy it also counts how the atoms share the space.", "Our own script averages the atoms' charges, and gives any maximum of the density on a bond between two like atoms of a non-metal or metalloid to those atoms.", "The remaining notes are on the crystal's structure and ground state.", "In our tests on oxides, the gap in r²SCAN with a U missed measured ones by 0.5 eV on average, and was about as often too wide as too narrow.", "r²SCAN+U can choose the wrong magnetic order, or give one to a crystal that really has none."], "caution": "The crystal's structure or ground state is in some doubt; see the notes after the results.", "values": {"mean_charges_e": {"Cr": 1.45, "Si": 3.31, "O": -1.56}, "mean_basin_volumes_Å3": {"Cr": 10.8, "Si": 2.8, "O": 13.1}}, "structure": {"origin_choice": 2, "cell": {"a": 5.686, "b": 9.687, "c": 11.179}, "sites": [["Cr", "16f", 0.125, 0.4827, 0.125], ["Si", "8a", 0.125, 0.125, 0.125], ["O", "32h", 0.0434, 0.2706, 0.4509]], "relaxed_in": "r²SCAN+U (U = 1 eV on Cr)", "starting_structure": "a measured one from the Crystallography Open Database"}, "ground_state": {"method": "r²SCAN+U", "program": "our DFT code", "energy_above_hull_meV_per_atom": 90, "magnetic_order": "antiferromagnetic"}, "notes_on_the_results": {"notes": ["The remaining notes are on the crystal's structure and ground state.", "The lowest calculated mixture of competing phases rests on the fitted energy of Cr, with which that metal's compounds are usually off by 0.1 eV for each of its atoms, and seldom by over 0.3. Alloys and other metal-rich compounds of Cr are left out in r²SCAN+U, and one of them might lower the mixture."]}, "run_times": {"this_property": ["Our DFT code, r²SCAN+U single point with Bader charges (14 atoms, 240 k-points, spin-polarised): 18 s on 16 vCPUs (AMD EPYC)."]}}